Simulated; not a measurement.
{"series": "Exchange of Cl in MoCl4 with a co-reactant, in the gas", "what_changes": "the co-reactant", "about": "These values are gathered from the members' own records, and the series may have further members that aren't given here. A pair of members is compared in the methods that have both. The methods disagree on it if two put it in opposite orders, each by more than any stated margin, and it's otherwise too close to tell if one is within that margin. Signs are counted likewise. A percentage is null where the mean size is within the margin. Agreement between methods doesn't show that they're right.", "quantities": [{"quantity": "the reaction's enthalpy at 298 K, in kJ/mol", "methods_and_checks": ["Single points, in Gaussian bases, on PBE0-D3(BJ) structures, with shared vibrational and spin–orbit terms. CCSD(T) is in a triple-zeta basis, with MP2's correction to quadruple zeta. A member may never have been made. The check that follows covers only the members that are marked as within it. On 30 measured exchange enthalpies (nearly all the mean, per ligand, of replacing all of a centre's halides, methyls or hydrides with HF or water), ωB97M-V is off by a mean of 5 kJ/mol (11%), and passes the marks that were set beforehand."], "members": [{"member": "H2, which leaves H on the centre and gives H–Cl", "ωB97M-V": 87.8, "PBE0-D3(BJ)": 95.9, "r²SCAN-D4": 108.4, "ωB97M(2)": 97.4, "CCSD(T)": 87.8}, {"member": "SiH4, which leaves H on the centre and gives SiH3–Cl", "ωB97M-V": 14.0, "PBE0-D3(BJ)": 24.1, "r²SCAN-D4": 31.0, "ωB97M(2)": 25.4, "CCSD(T)": 15.1}, {"member": "NH3, which leaves NH2 on the centre and gives H–Cl", "ωB97M-V": 42.1, "PBE0-D3(BJ)": 47.9, "r²SCAN-D4": 52.0, "ωB97M(2)": 44.9, "CCSD(T)": 40.3}], "agreement": {"margin": 4.0, "all methods": {"on_each_member's_sign": {"agree": 3, "disagree": 0}, "on_each_pair's_order": {"agree": 3, "disagree": 0}}, "PBE0-D3(BJ) against ωB97M-V": {"on_each_member's_sign": {"agree": 3, "disagree": 0}, "on_each_pair's_order": {"agree": 3, "disagree": 0}, "mean_difference": 8.0, "mean_absolute_difference_as_percent_of_the_mean_size": 16.7, "mean_absolute_difference_in_changes_between_members_as_percent_of_their_mean_size": 5.8}, "r²SCAN-D4 against ωB97M-V": {"on_each_member's_sign": {"agree": 3, "disagree": 0}, "on_each_pair's_order": {"agree": 3, "disagree": 0}, "mean_difference": 15.8, "mean_absolute_difference_as_percent_of_the_mean_size": 33.0, "mean_absolute_difference_in_changes_between_members_as_percent_of_their_mean_size": 14.5}, "ωB97M(2) against ωB97M-V": {"on_each_member's_sign": {"agree": 3, "disagree": 0}, "on_each_pair's_order": {"agree": 3, "disagree": 0}, "mean_difference": 7.93, "mean_absolute_difference_as_percent_of_the_mean_size": 16.5, "mean_absolute_difference_in_changes_between_members_as_percent_of_their_mean_size": 11.7}, "CCSD(T) against ωB97M-V": {"on_each_member's_sign": {"agree": 3, "disagree": 0}, "on_each_pair's_order": {"agree": 3, "disagree": 0}, "mean_difference": -0.233, "mean_absolute_difference_as_percent_of_the_mean_size": 2.0, "mean_absolute_difference_in_changes_between_members_as_percent_of_their_mean_size": 3.9}}}, {"quantity": "the saddle point's enthalpy over the separate reactants at 298 K, in kJ/mol", "methods_and_checks": ["Single points, in Gaussian bases, on PBE0-D3(BJ) structures, with shared vibrational and spin–orbit terms. CCSD(T) is in a triple-zeta basis, with MP2's correction to quadruple zeta. A member may never have been made. The check that follows covers only the members that are marked as within it. A check on 9 measured activation energies (of β-hydride elimination from alkyls of B, Al and Ga, and of the decay of SiH4, Si2H6 and GeH4) missed its marks, as only 5 gave a saddle in PBE0. With ωB97M-V added for such saddles, 9 of the same cases give one, and ωB97M-V is off by a mean of 10 kJ/mol (6.3%), and most on Si2H6, whose saddle lies under its products. Its changes between like molecules are 83% off, and too few are clear for a verdict. Any complex of the two reactants isn't calculated here. Where a Lewis acid meets a base such as NH3 or H2O, the barrier from their complex can be higher by 100 kJ/mol or more."], "members": [{"member": "H2, which leaves H on the centre and gives H–Cl", "note": "Oxidative addition followed by reductive elimination, a common path on a centre with d electrons to spare, wasn't searched.", "ωB97M-V": 129.6, "PBE0-D3(BJ)": 116.3, "r²SCAN-D4": 120.3, "ωB97M(2)": 131.1, "CCSD(T)": 129.5}, {"member": "SiH4, which leaves H on the centre and gives SiH3–Cl", "note": "Oxidative addition followed by reductive elimination, a common path on a centre with d electrons to spare, wasn't searched.", "ωB97M-V": 94.3, "PBE0-D3(BJ)": 85.8, "r²SCAN-D4": 92.8, "ωB97M(2)": 96.4, "CCSD(T)": 95.4}, {"member": "NH3, which leaves NH2 on the centre and gives H–Cl", "ωB97M-V": 50.9, "PBE0-D3(BJ)": 48.4, "r²SCAN-D4": 50.1, "ωB97M(2)": 53.0, "CCSD(T)": 50.6}], "agreement": {"margin": 4.0, "all methods": {"on_each_member's_sign": {"agree": 3, "disagree": 0}, "on_each_pair's_order": {"agree": 3, "disagree": 0}}, "PBE0-D3(BJ) against ωB97M-V": {"on_each_member's_sign": {"agree": 3, "disagree": 0}, "on_each_pair's_order": {"agree": 3, "disagree": 0}, "mean_difference": -8.1, "mean_absolute_difference_as_percent_of_the_mean_size": 8.8, "mean_absolute_difference_in_changes_between_members_as_percent_of_their_mean_size": 13.7}, "r²SCAN-D4 against ωB97M-V": {"on_each_member's_sign": {"agree": 3, "disagree": 0}, "on_each_pair's_order": {"agree": 3, "disagree": 0}, "mean_difference": -3.87, "mean_absolute_difference_as_percent_of_the_mean_size": 4.2, "mean_absolute_difference_in_changes_between_members_as_percent_of_their_mean_size": 10.8}, "ωB97M(2) against ωB97M-V": {"on_each_member's_sign": {"agree": 3, "disagree": 0}, "on_each_pair's_order": {"agree": 3, "disagree": 0}, "mean_difference": 1.9, "mean_absolute_difference_as_percent_of_the_mean_size": 2.1, "mean_absolute_difference_in_changes_between_members_as_percent_of_their_mean_size": 0.8}, "CCSD(T) against ωB97M-V": {"on_each_member's_sign": {"agree": 3, "disagree": 0}, "on_each_pair's_order": {"agree": 3, "disagree": 0}, "mean_difference": 0.233, "mean_absolute_difference_as_percent_of_the_mean_size": 0.5, "mean_absolute_difference_in_changes_between_members_as_percent_of_their_mean_size": 1.8}}}]}